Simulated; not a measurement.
{"formula": "Rb3Mg2HgCl9", "space_group": "P-3m1", "property": "band gap", "method": {"name": "HSE06, without phonons or spin–orbit coupling, but for the values that name the coupling", "program": "dft", "known_error": "In our tests on 150 semiconductors to which it gave 1 to 4 eV, HSE06 missed the measured gap by 0.3 eV on average, and was up to about 1 eV too narrow in ionic ones."}, "notes": ["The change that spin–orbit coupling makes to the gap is from HSE06 made self-consistent with it."], "values": {"band_gap_eV": 3.52, "gap_type": "indirect", "valence_top_at": "A", "conduction_bottom_at": "Γ", "least_direct_gap_eV": 3.57, "least_direct_gap_at": "Γ", "band_gap_with_spin_orbit_eV": 3.48, "least_direct_gap_with_spin_orbit_eV": 3.53}, "structure": {"cell": {"a": 7.156, "c": 8.788}, "sites": [["Rb", "1a", 0, 0, 0], ["Rb", "2d", "1/3", "2/3", 0.3366], ["Mg", "2d", "1/3", "2/3", 0.8429], ["Hg", "1b", 0, 0, 0.5], ["Cl", "3e", 0.5, 0, 0], ["Cl", "6i", 0.1719, 0.8281, 0.6752]], "relaxed_in": "r²SCAN+rVV10", "starting_structure": "a calculated one from the Alexandria database"}, "ground_state": {"method": "r²SCAN+rVV10", "program": "dft", "energy_above_hull_meV_per_atom": 24, "band_gap_eV": 2.77, "band_gap_with_spin_orbit_eV": 2.73, "magnetic_order": "none"}, "run_times": {"this_property": ["HSE06 single point with band energies (15 atoms, 36 k-points, bands at 3 k-points): 33 s on 16 vCPUs (Intel Xeon).", "HSE06 single point (15 atoms, 18 k-points): 22 s on 16 vCPUs (Intel Xeon).", "HSE06+SOC single point (15 atoms, 18 k-points): 2.5 min on 16 vCPUs (Intel Xeon).", "Together these used 55 vCPU-minutes."]}}